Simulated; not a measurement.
{"formula": "CsYZnTe2Se", "space_group": "Cmcm", "property": "orbital make-up of the electronic states", "method": {"name": "r²SCAN+rVV10, with Löwdin's projections of the states", "program": "our DFT code", "known_error": "In our tests on 61 crystals, our DFT code and VASP agreed within 0.05 eV on a centre and 1 point on a share nine times in ten, but another choice of orbitals often changes a share by 10 to 60% of itself, and typically moves a centre by 0.1 eV, or by 0.3 for an early metal's d and 0.7 for a metal's p."}, "notes": ["Our DFT code projects the states on free atoms' orbitals, made orthogonal by Löwdin's method, and our own script averages over energy, so counts and shares are approximate.", "A shell's centre is the mean energy of the middle 80% of its filled states, over all its element's atoms, and its marks are the means around their 10% and 90% points. Its count includes its share of the bonds, so a formally empty shell has one too.", "In our tests against measurement (in arXiv:1505.05245 and arXiv:2007.11150), r²SCAN put the d states of Zn and Cd 1.6 to 3.2 eV too high.", "Energies are from the valence-band top, and states are counted down to −17 eV. A shell may have gaps between its marks, so its centre is a mean and needn't be a level. Weight in a distant band can pull a mark far out, and the centre too.", "The shares of the highest filled and the lowest empty state are means over any states that are degenerate with them. Those within 0.3 eV can differ, since a flatter band nearby can outweigh that state.", "The rest of the states lies in shells that aren't named, such as most elements' outer s, or in no orbital, as between the atoms. Most metals' empty p shells aren't projected on, so their neighbours' counts and shares take in part of that weight.", "The empty d shell of Cs isn't projected on, so the other atoms' shares take in part of that weight.", "The d shell of Y is wide enough to take in part of the neighbours' states, so its weight in the filled states can be too high.", "These states are calculated without spin–orbit coupling, which would split Cs 5p, Se 4p and Te 5p.", "The remaining notes are on the crystal's structure and ground state.", "The gap in r²SCAN+rVV10 is typically 20 to 30% too narrow, by our tests.", "With spin–orbit coupling a gap in r²SCAN+rVV10 is usually too narrow, so it needn't be nearer the real one than the gap without."], "structure": {"cell": {"a": 4.298, "b": 16.381, "c": 11.215}, "sites": [["Cs", "4c", 0, 0.2696, 0.25], ["Y", "4a", 0, 0, 0], ["Zn", "4c", 0, 0.5421, 0.25], ["Te", "8f", 0, 0.3717, 0.5535], ["Se", "4c", 0, 0.9544, 0.25]], "relaxed_in": "r²SCAN+rVV10", "starting_structure": "a calculated one from the Open Quantum Materials Database"}, "values": {"filled_shells": {"Cs 5p": {"electrons_per_atom": 6.0, "centre_eV": -8.43, "lower_mark_eV": -8.7, "upper_mark_eV": -8.2}, "Y 4d": {"electrons_per_atom": 1.9, "centre_eV": null, "lower_mark_eV": null, "upper_mark_eV": -1.2}, "Zn 3d": {"electrons_per_atom": 10.0, "centre_eV": -6.89, "lower_mark_eV": -7.0, "upper_mark_eV": -6.8}, "Te 5s": {"electrons_per_atom": 1.8, "centre_eV": -10.45, "lower_mark_eV": -10.7, "upper_mark_eV": -8.0}, "Te 5p": {"electrons_per_atom": 4.9, "centre_eV": -1.7, "lower_mark_eV": -3.5, "upper_mark_eV": -0.6}, "Se 4p": {"electrons_per_atom": 5.0, "centre_eV": -2.61, "lower_mark_eV": -4.6, "upper_mark_eV": -1.1}}, "shares_within_0.3_eV_of_the_valence_band_top_percent": {"Te 5p": 87, "Se 4p": 8, "Y 4d": 2, "Zn 3d": 1, "the rest": 2}, "shares_within_0.3_eV_of_the_conduction_band_bottom_percent": {"Y 4d": 62, "Te 5p": 11, "Se 4p": 1, "Te 5s": 1, "the rest": 25}, "shares_of_the_highest_filled_state_percent": {"Te 5p": 84, "Se 4p": 13, "Zn 3d": 1, "the rest": 2}, "shares_of_the_lowest_empty_state_percent": {"Y 4d": 52, "Te 5p": 9, "Te 5s": 2, "Se 4p": 1, "the rest": 36}}, "ground_state": {"method": "r²SCAN+rVV10", "program": "our DFT code", "energy_above_hull_meV_per_atom": 4, "magnetic_order": "none"}, "notes_on_the_results": {"notes": ["Part of Y 4d lies far down, among the s bands, which pull its lower mark down to −9.7 eV, and can pull its centre too, which comes out at −2.87 eV, so neither is given as a value.", "The highest energy at which Cs 5p holds most of the states is −8.18 eV, and the next band begins 1.15 eV above that."]}, "run_times": {"this_property": ["Our DFT code, r²SCAN+rVV10 single point with density of states (12 atoms, 108 k-points, 845-point k-mesh for the density of states): 36 s on 16 vCPUs (AMD EPYC)."]}}